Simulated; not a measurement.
{"reaction": "Ge(NMe2)4 + NH3 → Ge(NH2)(NMe2)3 + HNMe2", "what": "Exchange of NMe2 in tetrakis(dimethylamino)germane with NH3, in the gas", "ligands": {"NMe2": "dimethylamido", "NH2": "amido"}, "about": "Each species is calculated as one uncharged molecule in vacuum, in its lowest form found, whatever its form in a real solid, liquid or vapour. Molecules are chosen to fill series, and some have never been made.", "series": ["Exchange of NMe2 in M(NMe2)4 with NH3, in the gas", "Exchange of X in GeX4 with NH3, in the gas", "Exchange of NMe2 in Ge(NMe2)4 with a co-reactant, in the gas"], "method": {"program": "The DFT code, in Gaussian basis sets, with all electrons and scalar relativity (X2C).", "structures": "Shapes, conformers and spins were searched with the learned potential OrbMol-v2. The lowest few of each spin were then relaxed in PBE0-D3(BJ), which also gave the harmonic vibrations. That used x2c-TZVPPall on C and H, and the energies' basis on other atoms.", "energies": "Single points on those structures, each with a search for lower electronic states, in x2c-TZVPPall (quadruple zeta from K on) with added diffuse functions, and with no counterpoise correction. Open shells are unrestricted, and so is a singlet where that lowers it. Each species has the spin that is lowest in ωB97M-V, which is the main method. ωB97M(2) is a double hybrid.", "CCSD(T)": "On restricted Hartree–Fock orbitals, in x2c-TZVPPall, plus MP2's change on going to x2c-QZVPPall with added diffuse functions. Hf to Hg instead have cc-pwCVTZ-PP and cc-pwCVQZ-PP, with core potentials. The valence is correlated, with any shells just under it, and the rest is frozen. It isn't extrapolated to a complete basis.", "thermal_terms": "An ideal gas at 1 bar, of rigid rotors with PBE0-D3(BJ)'s unscaled harmonic vibrations. The entropy of modes under about 100 cm⁻¹ is damped by Grimme's formula. Only one conformer counts, so entropies and free energies of floppy molecules are rough. All the methods share these terms, and the spin–orbit shift.", "charges_and_bond_orders": "Intrinsic charges and spin populations come from the DFT code's own form of intrinsic atomic orbitals, and bond orders are Wiberg–Mayer indices in similar orbitals.", "spin_orbit_coupling": "Only degenerate radicals' first-order lowering is counted, from their PBE0 orbitals, or for a free atom from the DFT code's built-in PBE atom."}, "check_against_measurements": "This reaction counts as unchecked, as the check had too few cases like it. On 30 measured exchange enthalpies (nearly all the mean, per ligand, of replacing all of a centre's halides, methyls or hydrides with HF or water), ωB97M-V is off by a mean of 5 kJ/mol (11%), and passes the marks that were set beforehand.", "check_of_the_search": "Of 139 random reactions that were searched again, with 2.5 times the effort and other random starts, 0 of 263 species and 2 of 32 saddles came out over 4 kJ/mol lower. The largest fall in a barrier was 41 kJ/mol (13%). The reaction enthalpies moved by a mean of 0.1 kJ/mol (0.04%). That leaves out 1 whose repeat hadn't ended.", "products_less_reactants": {"enthalpy_at_298_K_kJ_per_mol": {"ωB97M-V": 5.0, "PBE0-D3(BJ)": 2.9, "r²SCAN-D4": 2.7, "ωB97M(2)": 5.1, "CCSD(T)": 6.1}, "agreement": "The 5 values leave its sign open, as at least one is within 4 kJ/mol of zero. They span 3 kJ/mol, or 69% of ωB97M-V's.", "its_parts_kJ_per_mol": {"ωB97M-V electronic energy": 3.7, "spin–orbit shift": 0.0, "PBE0-D3(BJ) zero-point energy": 4.6, "heating to 298 K": -3.3}, "PBE0-D3(BJ)_entropy_at_298_K_J_per_mol_K": 39, "ωB97M-V_Gibbs_energy_at_1_bar_kJ_per_mol": {"298 K": -7, "500 K": -16, "700 K": -25}, "D3(BJ)_dispersion's_part_of_PBE0's_value_kJ_per_mol": 13.1}, "barrier": {"path": "One step, in the reactant's spin, in which one molecule of the co-reactant binds to the centre, and passes a hydrogen to the leaving ligand's donor atom. No other mechanism was searched, and one may be faster. Any complex of the two reactants isn't calculated here. Where a Lewis acid meets a base such as NH3 or H2O, the barrier from their complex can be higher by 100 kJ/mol or more.", "search": "It's the lowest found in 40 tries with the learned potential OrbMol-v2, refined in PBE0-D3(BJ). Only the potential's own saddle, which lies close by, was followed downhill to both sides.", "check_against_measurements": "This kind of step is unchecked, as the check had no such case. A check on 9 measured activation energies (of β-hydride elimination from alkyls of B, Al and Ga, and of the decay of SiH4, Si2H6 and GeH4) missed its marks, as only 5 gave a saddle in PBE0. With ωB97M-V added for such saddles, 9 of the same cases give one, and ωB97M-V is off by a mean of 10 kJ/mol (6.3%), and most on Si2H6, whose saddle lies under its products. Its changes between like molecules are 83% off, and too few are clear for a verdict.", "from_the_separate_reactants_to_the_saddle_without_tunnelling": {"enthalpy_at_298_K_kJ_per_mol": {"ωB97M-V": 123.5, "PBE0-D3(BJ)": 111.1, "r²SCAN-D4": 105.7, "ωB97M(2)": 125.8, "CCSD(T)": 128.1}, "agreement": "The 5 values agree on its sign. They span 22 kJ/mol, or 18% of ωB97M-V's.", "its_parts_kJ_per_mol": {"ωB97M-V electronic energy": 130.0, "spin–orbit shift": 0.0, "PBE0-D3(BJ) zero-point energy": -0.9, "heating to 298 K": -5.5}, "PBE0-D3(BJ)_entropy_at_298_K_J_per_mol_K": -150, "ωB97M-V_Gibbs_energy_at_1_bar_kJ_per_mol": {"298 K": 168, "500 K": 198, "700 K": 227}, "D3(BJ)_dispersion's_part_of_PBE0's_value_kJ_per_mol": -17.0}, "saddle_in_PBE0-D3(BJ)": {"imaginary_wavenumber_cm⁻¹": 935, "breaking": [{"bond": "N–H", "length_Å": 1.361, "order": 0.38}, {"bond": "Ge–N", "length_Å": 2.032, "order": 0.53}], "forming": [{"bond": "N–H", "length_Å": 1.201, "order": 0.48}, {"bond": "Ge–N", "length_Å": 2.148, "order": 0.44}], "moving_hydrogen's_intrinsic_charge_e": 0.31, "centre's_intrinsic_charge_e": 1.28, "atoms_Å": "Ge 0.000 0.000 0.000; C 1.005 2.639 0.519; N 0.881 1.284 0.987; C 1.826 0.992 2.031; H 2.010 2.860 0.127; H 0.817 3.345 1.340; H 0.286 2.846 -0.270; H 1.767 -0.051 2.334; H 1.646 1.614 2.921; H 2.859 1.187 1.707; C 0.600 -1.972 -2.037; N 0.742 -1.548 -0.671; C 1.746 -2.294 0.033; H -0.145 -1.366 -2.548; H 0.289 -3.026 -2.084; H 1.543 -1.891 -2.600; H 2.723 -2.229 -0.469; H 1.877 -1.921 1.048; H 1.492 -3.363 0.098; C -1.152 1.737 -2.154; N -0.119 0.882 -1.661; C 1.126 1.114 -2.339; H -1.308 1.581 -3.233; H -2.102 1.546 -1.664; H -0.929 2.812 -2.028; H 1.048 0.877 -3.411; H 1.918 0.486 -1.924; H 1.461 2.161 -2.266; C -2.684 1.060 0.854; N -2.008 -0.099 0.299; C -2.799 -0.866 -0.644; H -2.021 1.555 1.566; H -3.592 0.749 1.382; H -2.969 1.790 0.093; H -2.257 -1.773 -0.915; H -3.011 -0.311 -1.561; H -3.753 -1.155 -0.190; N -0.402 -1.080 1.813; H -1.578 -0.753 1.210; H -0.133 -2.052 1.855; H -0.215 -0.654 2.710"}}, "rates": {"method": "Transition-state theory for this one path, with no tunnelling or recrossing, for a free precursor molecule in 100 Pa of the co-reactant. It's capped where the step or its reverse would outrun the collisions of hard spheres 5 Å across. Where the two bind by over about 90 kJ/mol, most of the precursor can be held as their complex, and reacts more slowly than this. It's the forward rate alone, in the high-pressure limit, so a small molecule at a reactor's pressure can be far slower, and a surface far faster. The rates aren't checked against measurements, and an error of 10 kJ/mol changes one 8-fold at 300 °C. The methods share their entropies, whose error can be tenfold too, and isn't in the spread.", "200 °C": {"log10_of_the_rate_per_s": {"ωB97M-V": -11.5, "PBE0-D3(BJ)": -10.1, "r²SCAN-D4": -9.5, "ωB97M(2)": -11.7, "CCSD(T)": -12.0}, "spread_across_methods_in_powers_of_ten": 2.5, "in_ωB97M-V": {"set_by": "the saddle", "ΔH_kJ_per_mol": 124, "log10_of_the_prefactor_of_exp(−ΔH/RT)_per_s": 2.2}}, "300 °C": {"log10_of_the_rate_per_s": {"ωB97M-V": -9.0, "PBE0-D3(BJ)": -7.8, "r²SCAN-D4": -7.4, "ωB97M(2)": -9.2, "CCSD(T)": -9.4}, "spread_across_methods_in_powers_of_ten": 2.0, "in_ωB97M-V": {"set_by": "the saddle", "ΔH_kJ_per_mol": 125, "log10_of_the_prefactor_of_exp(−ΔH/RT)_per_s": 2.4}}, "400 °C": {"log10_of_the_rate_per_s": {"ωB97M-V": -7.2, "PBE0-D3(BJ)": -6.2, "r²SCAN-D4": -5.8, "ωB97M(2)": -7.4, "CCSD(T)": -7.6}, "spread_across_methods_in_powers_of_ten": 1.7, "in_ωB97M-V": {"set_by": "the saddle", "ΔH_kJ_per_mol": 126, "log10_of_the_prefactor_of_exp(−ΔH/RT)_per_s": 2.6}}}, "species": [{"species": "Ge(NMe2)4", "name": "tetrakis(dimethylamino)germane", "formula": "C8H24GeN4", "spin": "singlet", "starts_relaxed": {"by the learned potential": 32, "by DFT, until clearly higher": 2}, "in_PBE0-D3(BJ)": {"bonds_to_the_centre": [{"ligand": "NMe2", "count": 4, "distances_Å": {"Ge–N": 1.83}, "bond_order": 0.82, "relaxed_force_constant_N_per_m": 310, "ligand's_intrinsic_charge_e": -0.33}], "angles_degrees": {"N–Ge–N": [105, 118]}, "centre's_charge_e": {"intrinsic": 1.3, "Bader": 2.19}, "dipole_moment_D": 0.01, "highest_filled_level_eV": -5.77, "orbital_gap_eV": 5.52, "zero_point_energy_kJ_per_mol": 865.4, "entropy_at_298_K_J_per_mol_K": 573, "strongest_harmonic_infrared_bands_[cm⁻¹,km/mol]": [[590, 142], [995, 458], [1236, 250], [2965, 762], [3020, 445]], "atoms_Å": "Ge 0.000 0.000 0.000; C 0.221 2.249 1.682; N 0.792 0.969 1.336; C 2.233 0.969 1.415; H 0.631 3.072 1.077; H 0.426 2.486 2.734; H -0.860 2.239 1.543; H 2.637 0.014 1.079; H 2.558 1.129 2.451; H 2.690 1.762 0.804; C 0.547 -2.557 -1.049; N 0.839 -1.627 0.015; C 1.029 -2.286 1.285; H 0.336 -2.025 -1.978; H -0.319 -3.199 -0.825; H 1.404 -3.219 -1.225; H 1.916 -2.932 1.252; H 1.175 -1.555 2.080; H 0.175 -2.922 1.565; C -0.561 1.810 -2.085; N 0.159 0.614 -1.717; C 1.453 0.534 -2.351; H -0.794 1.801 -3.157; H -1.500 1.878 -1.536; H 0.014 2.728 -1.885; H 1.341 0.448 -3.439; H 2.001 -0.341 -1.999; H 2.076 1.421 -2.157; C -2.219 -0.222 1.719; N -1.792 0.044 0.366; C -2.703 -0.494 -0.615; H -1.476 0.132 2.434; H -2.384 -1.295 1.907; H -3.164 0.294 1.929; H -2.317 -0.341 -1.624; H -3.677 0.006 -0.545; H -2.880 -1.572 -0.483"}}, {"species": "NH3", "name": "ammonia", "formula": "H3N", "smiles": "N", "spin": "singlet"}, {"species": "Ge(NH2)(NMe2)3", "name": "aminotris(dimethylamino)germane", "formula": "C6H20GeN4", "spin": "singlet", "starts_relaxed": {"by the learned potential": 32, "by DFT, until clearly higher": 2}, "in_PBE0-D3(BJ)": {"bonds_to_the_centre": [{"ligand": "NH2", "count": 1, "distances_Å": {"Ge–N": 1.834}, "bond_order": 0.86, "relaxed_force_constant_N_per_m": 312, "ligand's_intrinsic_charge_e": -0.33}, {"ligand": "NMe2", "count": 3, "distances_Å": {"Ge–N": 1.828}, "bond_order": 0.82, "relaxed_force_constant_N_per_m": 317, "ligand's_intrinsic_charge_e": -0.33}], "angles_degrees": {"N–Ge–N": [105, 119]}, "centre's_charge_e": {"intrinsic": 1.32, "Bader": 2.19}, "dipole_moment_D": 0.56, "highest_filled_level_eV": -5.75, "orbital_gap_eV": 5.45, "zero_point_energy_kJ_per_mol": 717.5, "entropy_at_298_K_J_per_mol_K": 534, "strongest_harmonic_infrared_bands_[cm⁻¹,km/mol]": [[593, 221], [997, 311], [2958, 402], [2967, 195], [3022, 346]], "atoms_Å": "Ge 0.000 0.000 0.000; N -1.016 1.519 -0.146; H -1.588 1.693 0.668; H -1.614 1.519 -0.961; C 1.794 -0.861 1.989; N 0.944 0.219 1.550; C 1.493 1.518 1.859; H 1.889 -0.853 3.082; H 2.812 -0.796 1.574; H 1.373 -1.824 1.695; H 2.505 1.659 1.448; H 0.857 2.308 1.460; H 1.562 1.653 2.945; C -1.498 -1.903 1.433; N -0.831 -1.619 0.185; C -1.538 -2.156 -0.952; H -0.967 -1.439 2.265; H -1.529 -2.985 1.610; H -2.538 -1.540 1.450; H -1.037 -1.879 -1.880; H -2.580 -1.801 -1.010; H -1.572 -3.250 -0.897; C 1.431 1.086 -2.181; N 0.895 -0.116 -1.590; C 1.733 -1.268 -1.818; H 2.455 1.306 -1.839; H 1.468 0.989 -3.273; H 0.806 1.945 -1.938; H 2.763 -1.122 -1.456; H 1.323 -2.146 -1.317; H 1.795 -1.490 -2.890"}}, {"species": "HNMe2", "name": "dimethylamine", "formula": "C2H7N", "smiles": "CNC", "spin": "singlet"}], "run_times": ["search over shapes, conformers and spins, with the learned potential OrbMol-v2, 4 runs (4 to 37 atoms): 11 to 269 s each on 4 vCPUs (AMD EPYC, Intel Xeon).", "PBE0-D3(BJ) relaxations and vibrations, in the DFT code, 2 runs (31 to 37 atoms): 204 to 274 s each on 16 vCPUs (AMD EPYC).", "single points in four functionals, with PBE0's charges and bond orders, in the DFT code, 3 runs (31 to 41 atoms): 92 to 182 s each on 16 vCPUs (AMD EPYC).", "PBE0-D3(BJ) relaxations and vibrations, in the DFT code, 2 runs (4 to 10 atoms): 7 to 17 s each on 4 vCPUs (AMD EPYC).", "single points in four functionals, with PBE0's charges and bond orders, in the DFT code, 2 runs (4 to 10 atoms): 15 to 28 s each on 4 vCPUs (AMD EPYC).", "CCSD(T) in a triple-zeta basis, and MP2 in a quadruple-zeta one, in the DFT code, 2 runs (37 to 41 atoms): 75 to 131 s each on one H200.", "CCSD(T) in a triple-zeta basis, and MP2 in a quadruple-zeta one, in the DFT code (4 atoms): 3 s on 4 vCPUs (AMD EPYC).", "CCSD(T) in a triple-zeta basis, and MP2 in a quadruple-zeta one, in the DFT code (31 atoms): 60 s on one H100.", "CCSD(T) in a triple-zeta basis, and MP2 in a quadruple-zeta one, in the DFT code (10 atoms): 11 s on 8 vCPUs (AMD EPYC).", "search for the saddle point, with the learned potential OrbMol-v2 (41 atoms): 1,772 s on 4 vCPUs (AMD EPYC).", "PBE0-D3(BJ) saddle search and vibrations, in the DFT code (41 atoms): 244 s on 16 vCPUs (AMD EPYC)."]}